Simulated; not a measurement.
{"formula": "SrO", "space_group": "Fm-3m", "property": "the electronic and static permittivities, Born charges and optical vibrations at Γ", "method": {"name": "the dielectric response, starting from the crystal as relaxed in BLYP", "program": "our DFT code", "run_in": "BLYP", "as_run": ["Our DFT code calculated the response to a field and the vibrations at Γ by perturbation theory in BLYP, for the relaxed crystal."], "by_quantity": ["birefringence: BLYP, of the electrons alone, at long wavelengths; in size", "refractive index: BLYP, of the electrons alone, at long wavelengths"], "in_general": "Perturbation theory gives the electronic permittivity and, except in most magnets, the Born charges. Where it can't take the ground state's functional, another stands in. Harmonic vibrations give the ions' part. Against measurements, r²SCAN's electronic permittivity was typically 5% off (HSE06's 2%), at worst 31% high or 66% low, and the top frequency 3%. Across 120 crystals, r²SCAN's static permittivity was typically 4% off below 20, and 21% above. Our DFT code gives the electrons' response and force constants. A repeat uses VASP. Our own scripts take slopes where runs give only forces or Berry phases, impose symmetry and sum rules, find the modes, and apply Gonze and Lee's formulas."}, "notes": ["Our DFT code calculated the response to a field and the vibrations at Γ by perturbation theory in BLYP, for the relaxed crystal."], "structure": {"cell": {"a": 5.248}, "sites": [["Sr", "4a", 0, 0, 0], ["O", "4b", 0.5, 0.5, 0.5]], "relaxed_in": "BLYP", "starting_structure": "a measured one from the Crystallography Open Database"}, "values": {"electronic_permittivity": 3.66, "static_permittivity": 21.1, "refractive_index": 1.912, "birefringence": 0, "lowest_optical_vibration_at_Γ_in_cm⁻¹": 184, "highest_vibration_at_Γ_without_the_longitudinal_shift_in_cm⁻¹": 184, "highest_vibration_at_Γ_with_the_longitudinal_shift_in_cm⁻¹": 441}, "notes_on_the_results": {"notes": ["Electronic permittivity ε∞, with the ions held: 3.66. Well below the gap and above the vibrations, the mean gives a refractive index of 1.912.", "Born charges in e, as means over directions: Sr +2.42, O −2.42.", "Static permittivity, with the ions free and the cell held: 21.1. The ions' part comes from the vibration at 184 cm⁻¹, whose kinetic energy is 85% O and 15% Sr.", "Optical vibrations at Γ, without the longitudinal shift, in cm⁻¹: 184* (×3). Those marked * are infrared-active. With the field that a long polar wave brings, the highest frequency in any direction is 441 cm⁻¹."]}, "run_times": {"this_calculation": ["Our DFT code, BLYP DFPT Γ-point phonons, permittivity and Born charges with their ground state (2 atoms, 6×6×6 k-mesh, 6×6×6 k-mesh for the field's response in a reduced basis): 7 s on 4 vCPUs (Intel Xeon)."]}}